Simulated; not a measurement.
{"material": "amorphous As₂₉Ge₂₈Te₂₃Se₂₀", "family": "selector and phase-change alloys", "design": {"base": "As", "second": "Se", "second_percent": 20, "third": "Te", "third_percent": 23, "fourth": "Ge", "fourth_percent": 28}, "nominal_atomic_percent": {"As": 29.0, "Ge": 28.0, "Se": 20.0, "Te": 23.0}, "method": "One cell of this glass, which learned potentials quenched from the melt and DFT then relaxed. One cell's values scatter about the glass's. The melts were cooled under a load, which was chosen to bring six trial glasses near their measured densities. So fast a quench leaves more disorder than a real glass has, and the composition may really crystallise or unmix. VASP then calculated the cells in r²SCAN+rVV10 at one k-point, without spin. A cell counts as relaxed if no force is over 0.15 eV/Å. A learned potential proposes how the ions follow a strain or a field, and directions in which it slides are pinned. That can leave one cell's modulus a fifth too high. The moduli are Voigt's averages, an upper bound. Neighbours are counted within 0.4 Å of the sum of their covalent radii but not across four-membered rings, and their means are over the atoms. The mean bond length averages each kind of bond's median. The formation energy is from the elements' crystals and molecules, whose runs had their own cutoff and k-meshes, with no correction. The electrons' responses are plain r²SCAN's. The spectrum is of independent electrons on a finer mesh, with the empty bands raised by HSE06's shift. Tauc's line is fitted where α is 100,000 to 400,000 per cm. The index is at 1550 nm, from that spectrum alone. The index leaves out the defects' absorption, below the Tauc gap or under 0.25 eV in r²SCAN. A nearly gapless cell's index can be a fifth from the others'.", "check_against_measurements": {"summary": "Against measurements on chalcogenide films and glasses, this method's mean error, and its root-mean-square error in a change, were: density 3% low and 4% (32 cases, and 1 with no value); Young's modulus 14% low and 20% (32 cases); index 7% high and 11% (18 cases); dielectric constant κ 4% high and 24% (8 cases, and 2 with no value); Tauc gap 22% low and 29% (27 cases). Over amorphous materials of all sorts, they were 1% high and 2% for 50 bond lengths, and 1% high and 13% for 53 coordination numbers. Between like materials the Tauc gap did no better than predicting no change. There were too few cases to judge dielectric constant κ. No formation energy or thermal conductivity was compared.", "properties": {"density": {"bar": "met", "least_change_taken_as_resolved": "10%"}, "Young's modulus": {"bar": "missed, with an error in a change of 20%, against a bar of 13% and 44% for predicting no change", "least_change_taken_as_resolved": "22%"}, "refractive index": {"bar": "missed, with an error in a change of 11%, against a bar of 3.5% and 22% for predicting no change", "least_change_taken_as_resolved": "13%"}, "mean bond length": {"bar": "missed, with an error in a change of 2.7% among films, against a bar of 2% and 22% for predicting no change", "least_change_taken_as_resolved": "4%"}, "mean coordination number": {"bar": "missed, with an error in a change of 13% (15% among films), against a bar of 10% and 69% for predicting no change", "least_change_taken_as_resolved": "17%"}}, "failed": {"Tauc gap, between like materials": "an error in a change of 29%, against a bar of 9% and 24% for predicting no change"}}, "atoms_in_the_cell": {"As": 30, "Ge": 29, "Se": 21, "Te": 24}, "density_g_per_cm3": 4.886, "youngs_modulus_gpa": 24.819, "mean_coordination": 2.865, "mean_bond_length_angstrom": 2.516, "formation_energy_ev_per_atom": 0.005, "static_dielectric_constant": 16.373, "refractive_index": 3.67, "tauc_gap_ev": 0.778, "bulk_modulus_gpa": 18.739, "shear_modulus_gpa": 9.701, "electronic_dielectric_constant": 11.41, "hse06_gap_between_levels_at_gamma_ev": 0.669, "failures": [], "structure_from_the_learned_potential": {"cubic_cell_side_angstrom": 14.555, "positions_angstrom": {"As": [[4.621, 7.36, 14.108], [0.663, 11.883, 4.362], [13.448, 4.173, 11.437], [1.591, 6.278, 11.709], [6.011, 9.727, 7.362], [13.907, 11.663, 0.322], [0.657, 6.036, 13.978], [7.763, 10.478, 3.283], [5.107, 10.728, 9.47], [10.136, 12.658, 3.878], [0.655, 2.64, 0.34], [9.407, 1.769, 10.819], [14.097, 7.66, 11.413], [10.858, 1.7, 6.032], [8.632, 1.472, 2.891], [10.691, 0.533, 3.828], [6.013, 5.681, 12.83], [1.757, 2.517, 4.279], [1.669, 10.012, 13.12], [11.832, 11.717, 5.472], [11.453, 1.938, 14.255], [13.203, 11.276, 11.46], [3.954, 2.377, 12.463], [0.586, 9.833, 10.904], [8.989, 6.341, 0.152], [12.698, 9.484, 0.424], [14.064, 8.632, 7.44], [4.619, 2.171, 7.671], [12.38, 10.764, 9.191], [7.077, 9.669, 13.529]], "Ge": [[9.001, 3.69, 3.89], [4.342, 8.601, 10.479], [3.937, 10.533, 6.259], [2.545, 0.671, 2.883], [0.985, 10.994, 2.048], [3.026, 8.132, 12.435], [13.498, 3.735, 7.239], [6.261, 7.291, 3.976], [2.821, 12.87, 3.621], [0.305, 8.458, 14.455], [8.418, 5.628, 2.478], [12.096, 7.958, 6.153], [11.427, 3.993, 12.842], [11.588, 14.08, 9.313], [3.962, 3.87, 3.828], [9.976, 10.908, 6.941], [3.039, 3.136, 0.143], [9.478, 0.982, 13.157], [12.666, 5.553, 5.602], [2.923, 13.662, 8.768], [1.426, 7.309, 6.256], [6.334, 7.254, 10.905], [6.075, 0.856, 12.457], [2.119, 1.841, 10.718], [7.493, 12.115, 13.903], [5.648, 2.74, 5.463], [0.26, 2.346, 12.434], [2.403, 1.976, 6.571], [5.25, 7.403, 7.624]], "Se": [[5.109, 14.43, 8.189], [3.181, 7.385, 8.806], [5.569, 9.503, 3.453], [14.054, 13.937, 3.66], [5.607, 13.064, 12.744], [1.362, 8.649, 2.008], [4.639, 4.347, 11.331], [3.166, 11.837, 1.501], [10.134, 14.425, 7.352], [6.879, 6.155, 8.854], [13.461, 12.67, 8.298], [1.316, 14.505, 7.261], [8.63, 7.313, 4.195], [6.027, 5.721, 2.208], [2.333, 9.394, 4.998], [7.182, 1.139, 10.342], [13.29, 1.701, 5.987], [7.449, 1.649, 14.217], [2.882, 11.211, 8.45], [4.709, 6.376, 5.57], [4.536, 12.586, 5.221]], "Te": [[7.843, 3.985, 6.182], [9.891, 12.94, 13.205], [2.248, 13.749, 11.255], [12.657, 2.621, 9.471], [9.275, 4.316, 11.427], [2.909, 5.772, 0.836], [11.585, 5.985, 14.51], [8.143, 9.088, 11.204], [12.015, 9.507, 4.022], [11.513, 4.334, 3.611], [12.974, 0.459, 12.691], [8.023, 12.103, 5.617], [1.468, 4.149, 7.704], [9.871, 11.808, 9.44], [8.918, 8.919, 0.719], [11.54, 9.634, 12.642], [9.842, 8.37, 7.448], [6.883, 12.551, 1.87], [6.662, 0.562, 4.382], [12.406, 13.254, 1.807], [4.69, 1.974, 1.909], [0.127, 6.166, 4.136], [13.361, 6.74, 9.079], [1.508, 0.149, 0.518]]}}, "structure_relaxed_by_dft": {"cubic_cell_side_angstrom": 14.556, "positions_angstrom": {"As": [[4.691, 7.304, 14.141], [0.591, 12.112, 4.317], [13.506, 4.183, 11.436], [1.596, 6.238, 11.919], [5.982, 9.773, 7.379], [13.917, 11.758, 0.267], [0.64, 6.127, 14.179], [7.743, 10.416, 3.193], [5.106, 10.733, 9.529], [10.088, 12.686, 3.805], [0.686, 2.756, 0.401], [9.67, 1.662, 10.731], [14.075, 7.596, 11.508], [10.836, 1.698, 6.011], [8.54, 1.448, 2.852], [10.66, 0.57, 3.773], [6.019, 5.533, 12.786], [1.738, 2.549, 4.25], [1.693, 10.051, 13.129], [11.79, 11.789, 5.461], [11.536, 1.903, 14.225], [13.126, 11.18, 11.467], [4.101, 2.192, 12.442], [0.559, 9.767, 10.943], [8.974, 6.223, 0.127], [12.682, 9.606, 0.482], [14.097, 8.642, 7.519], [4.56, 2.176, 7.664], [12.29, 10.613, 9.214], [7.082, 9.604, 13.505]], "Ge": [[8.978, 3.671, 3.886], [4.356, 8.573, 10.541], [3.883, 10.614, 6.31], [2.65, 0.806, 2.811], [0.94, 11.14, 2.062], [3.051, 8.119, 12.529], [13.505, 3.762, 7.286], [6.215, 7.276, 4.019], [2.798, 13.022, 3.592], [0.292, 8.563, 14.534], [8.379, 5.6, 2.473], [12.124, 7.99, 6.209], [11.483, 3.969, 12.824], [11.671, 14.031, 9.205], [3.898, 3.919, 3.823], [9.924, 10.927, 6.876], [3.075, 3.499, 14.512], [9.563, 0.918, 13.094], [12.655, 5.573, 5.637], [2.81, 13.649, 8.823], [1.46, 7.356, 6.327], [6.337, 7.191, 10.922], [6.174, 0.728, 12.096], [2.181, 1.813, 10.777], [7.534, 12.056, 13.845], [5.604, 2.74, 5.433], [0.348, 2.405, 12.499], [2.358, 1.954, 6.554], [5.197, 7.445, 7.615]], "Se": [[5.013, 14.456, 8.34], [3.159, 7.413, 8.843], [5.523, 9.474, 3.439], [13.9, 14.088, 3.569], [5.698, 12.932, 12.618], [1.245, 8.801, 2.146], [4.801, 4.14, 11.214], [3.148, 11.896, 1.507], [10.173, 14.324, 7.241], [6.835, 6.164, 8.813], [13.492, 12.468, 8.321], [1.228, 14.517, 7.297], [8.596, 7.305, 4.187], [5.971, 5.649, 2.299], [2.262, 9.495, 5.079], [7.546, 0.905, 10.08], [13.249, 1.709, 6.019], [7.449, 1.506, 13.996], [2.859, 11.173, 8.531], [4.628, 6.367, 5.588], [4.471, 12.661, 5.234]], "Te": [[7.806, 4.016, 6.162], [9.958, 12.863, 13.183], [2.157, 13.706, 11.31], [12.8, 2.555, 9.515], [9.332, 4.218, 11.382], [2.846, 6.047, 1.091], [11.567, 5.917, 0.033], [8.208, 8.982, 11.212], [11.994, 9.522, 4.076], [11.491, 4.421, 3.596], [13.076, 0.485, 12.634], [7.93, 12.023, 5.496], [1.496, 4.143, 7.731], [9.868, 11.882, 9.404], [8.884, 8.809, 0.692], [11.513, 9.514, 12.702], [9.867, 8.396, 7.486], [6.868, 12.533, 1.812], [6.695, 0.555, 4.485], [12.299, 13.272, 1.716], [4.672, 2.238, 1.789], [0.188, 6.1, 4.227], [13.416, 6.708, 9.143], [1.479, 0.256, 0.526]]}}, "run_times": ["melt and quench on a learned NEP in LAMMPS, and an anneal on PET-MAD-S 1.6, 6 runs (96 to 104 atoms): 746 to 1,380 s each on 4 vCPUs (AMD EPYC, Intel Xeon).", "r²SCAN+rVV10 relaxation in VASP, 6 runs (96 to 104 atoms): 460 to 1,105 s each on 16 vCPUs (AMD EPYC, Intel Xeon).", "r²SCAN response to a field in VASP, 4 runs (96 to 104 atoms): 1,683 to 3,593 s each on 16 vCPUs (AMD EPYC).", "r²SCAN+rVV10 force constants in VASP, 4 runs (96 to 104 atoms): 600 to 730 s each on 16 vCPUs (AMD EPYC).", "r²SCAN+rVV10 elastic constants in VASP, 6 runs (96 to 104 atoms): 670 to 1,202 s each on 16 vCPUs (AMD EPYC, Intel Xeon).", "HSE06 levels in VASP, 4 runs (96 to 104 atoms): 177 to 238 s each on 16 vCPUs (AMD EPYC, Intel Xeon).", "r²SCAN optical spectrum in VASP, 4 runs (96 to 104 atoms): 399 to 735 s each on 16 vCPUs (AMD EPYC, Intel Xeon)."]}